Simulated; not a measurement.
{"formula": "RuPd4Pt5", "space_group": "P4/mmm", "property": "orbital make-up of the electronic states", "method": {"name": "r²SCAN, with Löwdin's projections of the states", "program": "our DFT code", "known_error": "In our tests on 61 crystals, our DFT code and VASP agreed within 0.05 eV on a centre and 1 point on a share nine times in ten, but another choice of orbitals often changes a share by 10 to 60% of itself, and typically moves a centre by 0.1 eV, or by 0.3 for an early metal's d and 0.7 for a metal's p."}, "notes": ["Our DFT code projects the states on free atoms' orbitals, made orthogonal by Löwdin's method, and our own script averages over energy, so counts and shares are approximate.", "A shell's centre is the mean energy of the middle 80% of its filled states, over all its element's atoms, and its marks are the means around their 10% and 90% points. Its count includes its share of the bonds, so a formally empty shell has one too.", "Energies are from the Fermi level, and states are counted down to −12 eV. A shell may have gaps between its marks, so its centre is a mean and needn't be a level. Weight in a distant band can pull a mark far out, and the centre too.", "Densities of states are of both spins, and are converged to about 5%, except beside narrow peaks and in dips. Those at the Fermi level are averaged over about 0.1 eV, so beside a steep edge they take in its tail.", "The rest of the states lies in shells that aren't named, such as most elements' outer s, or in no orbital, as between the atoms. Most metals' empty p shells aren't projected on, so their neighbours' counts and shares take in part of that weight.", "These states are calculated without spin–orbit coupling, which would split Pt 5d."], "caution": "The crystal's structure or ground state is in some doubt; see the notes after the results.", "values": {"filled_shells": {"Ru 4d": {"electrons_per_atom": 7.1, "centre_eV": -3.19, "lower_mark_eV": -6.2, "upper_mark_eV": -0.6}, "Pd 4d": {"electrons_per_atom": 9.2, "centre_eV": -2.78, "lower_mark_eV": -5.3, "upper_mark_eV": -0.6}, "Pt 5d": {"electrons_per_atom": 8.9, "centre_eV": -3.41, "lower_mark_eV": -5.8, "upper_mark_eV": -0.7}}, "states_at_the_fermi_level_per_eV_per_atom": 1.47, "mean_states_per_eV_per_atom_in_ranges_from_the_fermi_level": {"−1.5 to 0 eV": 1.39, "−0.3 to 0 eV": 1.59, "0 to 0.3 eV": 1.31, "0 to 1.5 eV": 0.65}, "shares_at_the_fermi_level_percent": {"Pt 5d": 47, "Pd 4d": 37, "Ru 4d": 12, "the rest": 5}, "states_at_the_fermi_level_per_eV_per_atom_of_its_element": {"Ru 4d": 1.7, "Pd 4d": 1.36, "Pt 5d": 1.37}}, "structure": {"cell": {"a": 2.754, "c": 19.682}, "sites": [["Ru", "1a", 0, 0, 0], ["Pd", "2g", 0, 0, 0.1972], ["Pd", "2g", 0, 0, 0.3996], ["Pt", "1d", 0.5, 0.5, 0.5], ["Pt", "2h", 0.5, 0.5, 0.0945], ["Pt", "2h", 0.5, 0.5, 0.299]], "relaxed_in": "r²SCAN", "starting_structure": "a calculated one from the Alexandria database"}, "ground_state": {"method": "r²SCAN", "program": "our DFT code", "energy_above_hull_meV_per_atom": 10, "magnetic_order": "antiferromagnetic", "kind_of_order_is_decided_in_this_method": false}, "notes_on_the_results": {"notes": ["Within 1.5 eV of the Fermi level the density of states, per eV and atom and averaged over about 0.1 eV, is highest (1.62) at −0.20 eV. Within 1.5 eV of the Fermi level it is lowest (0.26) at the upper end of that range.", "The remaining notes are on the crystal's structure and ground state.", "The magnetic order is undecided, since the lowest states are too close to rank with confidence. DFT often gives a metal weak moments that the real one lacks, so this one's may not be real.", "The moments vanish in a run with spin–orbit coupling, so the magnetic order that is given may exist only without it."]}, "run_times": {"this_property": ["Our DFT code, r²SCAN single point with density of states (20 atoms, 507 k-points, 1,728-point k-mesh for the density of states, spin-polarised): 2.2 min on 16 vCPUs (AMD EPYC)."]}}